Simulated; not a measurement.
{"formula": "ZrTiAs2Te2", "space_group": "Imm2", "property": "relaxed structure and formation energy", "method": {"name": "r²SCAN", "program": "dft", "known_error": "On compounds other than oxides and halides in our tests, it missed measured formation enthalpies by 0.06 eV per atom and volumes by 1.6% on average. Its competing phases and elements may have used any of our builds. Put on one zero, their energies agreed within 0.13 meV per atom in nine of ten, but about one magnetic run in fifty ended in another state."}, "notes": ["DFT took every step of the relaxation. No distortion of lower symmetry was looked for, except any that an order of spins or orbitals brings, so the crystal may be unstable against one.", "The values with spin–orbit coupling rest on a further run, with no atom moved. All the others leave it out.", "The hull is built from a list of measured and predicted phases of these elements, in the same method. Most of those were relaxed by a learned potential and then loosely by DFT, which in a few left the potential's cell as it was.", "In our tests the cohesive energies of 22 transition metals missed by 0.4 eV per atom on average, and a compound carries its elements' errors in proportion.", "The states at the Fermi level are averaged over about 0.1 eV.", "A label such as Te1 counts that element's sites, in the structure's order.", "Our list of phases has no other structure of this formula, so none was compared."], "caution": "Some of these results are doubtful; see the notes after them.", "structure": {"cell": {"a": 3.669, "b": 5.346, "c": 13.274}, "sites": [["Zr", "2a", 0, 0, 0], ["Ti", "2a", 0, 0, 0.2373], ["As", "4d", 0, 0.2446, 0.6245], ["Te", "2b", 0, 0.5, 0.3245], ["Te", "2b", 0, 0.5, 0.9029]], "relaxed_in": "r²SCAN", "before_relaxation": {"source": "a calculated one from the Open Quantum Materials Database", "space_group": "Imm2", "cell": {"a": 3.657, "b": 5.38, "c": 13.27}, "sites": [["Zr", "2a", 0, 0, 0], ["Ti", "2a", 0, 0, 0.238], ["As", "4d", 0, 0.2462, 0.6257], ["Te", "2b", 0, 0.5, 0.3228], ["Te", "2b", 0, 0.5, 0.9042]]}}, "values": {"formation_energy_eV_per_atom": -0.868, "energy_above_hull_meV_per_atom": 24, "cohesive_energy_eV_per_atom": 4.31, "band_gap_eV": 0.0, "states_at_fermi_level_per_eV_per_atom": 0.11, "unenhanced_sommerfeld_coefficient_mJ_per_K2_per_mol_of_atoms": 0.25, "density_g_per_cm3": 6.94, "volume_Å3_per_atom": 21.7, "magnetic_order": "none", "formation_energy_with_spin_orbit_eV_per_atom": -0.867, "band_gap_with_spin_orbit_eV": 0.0, "states_at_fermi_level_with_spin_orbit_per_eV_per_atom": 0.1, "dimensions_of_bonding": 3, "is_polar": true, "nearest_neighbours_Å": {"As–As": 2.62, "Ti–As": 2.73, "Zr–As": 2.82, "Ti–Te": 2.86}, "neighbours": {"Zr": "4 As at 2.82 Å, 4 Te at 2.97 Å, 1 Ti at 3.15 Å and 2 Zr at 3.67 Å", "Ti": "4 As at 2.73 Å, 4 Te (2 at 2.86 and 2 at 2.91 Å) and 1 Zr at 3.15 Å", "As": "2 As at 2.62 and 2.73 Å, 2 Ti at 2.73 Å and 2 Zr at 2.82 Å", "Te1": "2 Ti at 2.91 Å, 2 Zr at 2.97 Å and 4 Te at 3.41 Å", "Te2": "2 Ti at 2.86 Å, 2 Zr at 2.97 Å and 4 Te at 3.41 Å"}, "shortest_distances_of_other_pairs_Å": {"Ti–Ti": 3.67}, "lowest_mixture_of_other_formulas": [{"formula": "ZrAsTe", "space_group": "Immm", "share_of_atoms": 0.5, "formation_energy_eV_per_atom": -1.016, "structure_is_by_analogy": true}, {"formula": "Ti2AsTe2", "space_group": "R-3m", "share_of_atoms": 0.417, "formation_energy_eV_per_atom": -0.923, "structure_is_by_analogy": true}, {"formula": "As", "share_of_atoms": 0.083}], "energy_above_that_mixture_meV_per_atom": 24}, "notes_on_the_results": {"notes": ["Through its 4 As and 4 Te, Zr shares faces with 2 Zr and 1 Ti, edges with 6 Ti, and corners with 2 Zr. Through its 4 As and 4 Te, Ti shares faces with 1 Zr and 2 Ti, edges with 6 Zr, and corners with 2 Ti.", "Started from a learned potential's guess instead, DFT relaxes the crystal into another form, which isn't clearly lower.", "The formation energy is relative to ω-Zr (lower in r²SCAN than its usual form), ω-Ti (lower in r²SCAN than its usual form), black As (not its usual form) and trigonal Te.", "No lower state came from starting with parallel spins.", "It has no gap, as the valence and conduction bands overlap, by at least 0.26 eV.", "With spin–orbit coupling it has no gap, as the valence and conduction bands overlap by at least 0.30 eV. Without it there is none, as they overlap by at least 0.26 eV. The two overlaps come from different k-points, so a change in them needn't all be the coupling's."]}, "run_times": {"relaxation_and_ground_state": ["The learned potential PET-MAD, first guess at the structure, which DFT may not use (6 atoms): 11 s on 4 vCPUs (AMD EPYC).", "r²SCAN single point, 10 runs (6 atoms): from 9 s (240 k-points, light settings) to 32 s (800 k-points) on 4 vCPUs (AMD EPYC), summing to 2.8 min.", "r²SCAN relaxation, 3 runs (6 atoms): from 16 s (135 k-points, 7 steps) to 40 s (320 k-points, 9 steps) on 4 vCPUs (AMD EPYC), summing to 92 s.", "r²SCAN relaxation (6 atoms, 800 k-points, 4 steps): 16 s on 16 vCPUs (AMD EPYC).", "r²SCAN single point with band energies, 2 runs (6 atoms, 432 k-points): 12 s (bands at 258 k-points) and 24 s (bands at 916 k-points) on 16 vCPUs (AMD EPYC).", "r²SCAN single point with band energies, 2 runs (6 atoms, 432 k-points): 16 s (bands at 30 k-points) and 18 s (bands at 34 k-points) on 4 vCPUs (AMD EPYC).", "r²SCAN single point with density of states (6 atoms, 243 k-points, 1,944-point k-mesh for the density of states): 12 s on 16 vCPUs (AMD EPYC).", "r²SCAN+SOC single point with density of states (6 atoms, 243 k-points, 1,944-point k-mesh for the density of states): 35 s on 16 vCPUs (AMD EPYC).", "r²SCAN+SOC single point with band energies (6 atoms, 243 k-points, bands at 12 k-points): 14 s on 16 vCPUs (AMD EPYC).", "Together these used 50 vCPU-minutes."]}}